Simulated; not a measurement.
{"formula": "BiCuHfS4", "space_group": "Imma", "property": "spin–orbit splittings at the band edges", "method": {"name": "r²SCAN with spin–orbit coupling", "program": "dft", "known_error": "In our tests on 11 semiconductors with no atom heavier than tellurium, r²SCAN's split-off energies were typically 5% under the measured ones (in Carrier and Wei, arXiv:cond-mat/0403409), while its gaps are usually too narrow, and its spin splittings have had only one test against measurement (Sakano et al., arXiv:1205.3005)."}, "notes": ["The bands, and so the gap, were made self-consistent with spin–orbit coupling, with no atom moved.", "The crystal has an inversion, which with time reversal keeps every level twofold, so no band's spins are split.", "Coordinates of k are in the reciprocal axes of the conventional cell.", "The remaining notes are on the crystal's structure and ground state.", "r²SCAN puts Cu's and Ag's filled d levels too high, so such a compound's gap is typically 0.6 to 1.1 eV too narrow, and can close."], "values": {"r²SCAN_gap_without_the_coupling_eV": 0.63, "r²SCAN_gap_with_the_coupling_eV": 0.59, "valence_top_at": "zone-boundary point k = (0, 0, 1)", "conduction_bottom_at": "Γ", "valence_spin_splitting_meV": 0, "valence_spin_splitting_coefficient_α_eV_Å": 0, "conduction_spin_splitting_meV": 0, "conduction_spin_splitting_coefficient_α_eV_Å": 0}, "structure": {"cell": {"a": 7.492, "b": 7.591, "c": 10.902}, "sites": [["Bi", "4a", 0, 0, 0], ["Cu", "4e", 0, 0.25, 0.6212], ["Hf", "4c", 0.25, 0.25, 0.25], ["S", "8h", 0, 0.0139, 0.2553], ["S", "8i", 0.2324, 0.25, 0.4825]], "relaxed_in": "r²SCAN", "starting_structure": "a calculated one from the Alexandria database"}, "ground_state": {"method": "r²SCAN", "program": "dft", "energy_above_hull_meV_per_atom": 23, "magnetic_order": "none"}, "notes_on_the_results": {"notes": ["Without the coupling, neither edge is a threefold level that lies clear of the other bands, so no split-off energy is given."]}, "run_times": {"this_property": ["r²SCAN+SOC single point with band energies (14 atoms, 48 k-points, with a search for the band edges over many further k-points): 24 s on 16 vCPUs (AMD EPYC)."]}}